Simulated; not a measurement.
{"formula": "MnPt9Cu2", "space_group": "P4/mmm", "property": "altermagnetism and spin splitting", "method": {"name": "r²SCAN", "program": "dft", "known_error": "Its classing of a given order agreed with a second analysis for all 137 antiferromagnets in our tests, so it is as sure as the calculated order and structure."}, "notes": ["The values leave out spin–orbit coupling.", "The remaining notes are on the crystal's structure and ground state.", "r²SCAN can give a metal moments that are too large, or that the real one lacks, and can choose the wrong order."], "structure": {"cell": {"a": 3.882, "c": 11.63}, "sites": [["Mn", "1a", 0, 0, 0], ["Pt", "1c", 0.5, 0.5, 0], ["Pt", "2e", 0, 0.5, 0.5], ["Pt", "2h", 0.5, 0.5, 0.3343], ["Pt", "4i", 0, 0.5, 0.169], ["Cu", "2g", 0, 0, 0.3359]], "relaxed_in": "r²SCAN", "starting_structure": "a calculated one from the Alexandria database"}, "values": {"is_altermagnet": false, "largest_spin_moment_within_a_sphere_μB": 4.08}, "ground_state": {"method": "r²SCAN", "program": "dft", "energy_above_hull_meV_per_atom": 3, "magnetic_order": "antiferromagnetic"}, "notes_on_the_results": {"notes": ["In the calculated order, spins are parallel out to 10.98 Å, and opposed in all of the Mn–Mn pairs at 11.63 Å and in none at 11.65 Å. The real crystal's pattern can be another.", "It isn't an altermagnet, since a translation takes one spin's atoms to the other's, which makes the two spins' bands the same at every k-point. None of the orders that were searched is one."]}}